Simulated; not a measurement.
{"series": "Core levels of the products of the adsorption of the hydrogen halides on bare RuAl(110)", "what_changes": "the halogen", "about": "These values are gathered from the members' own records, and the series may have further members that aren't given here. A pair of members is compared in the methods that have both. The methods disagree on it if two put it in opposite orders, each by more than any stated margin, and it's otherwise too close to tell if one is within that margin. Signs are counted likewise. A percentage is null where the mean size is within the margin. Agreement between methods doesn't show that they're right.", "quantities": [{"quantity": "shift of the named atom's line from the free molecule's, in eV", "methods_and_checks": ["Plane-wave PAW DFT in VASP 6.6.1, as the difference of total energies with and without a core hole, corrected on a surface for the hole's periodic images. Each functional takes the same structure, which r²SCAN+rVV10 in our DFT code relaxed, mostly from a learned potential's proposal. Each element's binding energies are tied to one measured line, so the functionals' agreement on their size shows little, and it's their changes between members that test them. The runs have a frozen core, and on our test molecules r²SCAN's 2p shifts of Al, Si, P and S were on average 6 to 7% larger than all-electron PySCF's, by up to 0.6 eV, and some metals' were off by as large a share or more. A small shift whose initial- and final-state parts nearly cancel can be off by a larger one. A member with unlike atoms of an element gives the sort that its note names. Unless the quantity names an element, that atom can be of another element from one member to the next, as the one that binds comes first. Outside metals each face has its own zero, its vacuum level, so a change of binding energy between faces includes that of their potentials, and spectra wouldn't show it as it stands. Members can differ in their site and coverage, and their own records have the known errors."], "members": [{"member": "HF", "note": "1s of F, bonded to Al and Ru of the surface; counted from free HF's F bonded to H; its sort is unchecked against measurements", "r²SCAN": -5.31, "RPBE": -5.54, "PBEsol": -5.22}, {"member": "HCl", "note": "2p3/2 of Cl, bonded to Al and 2 Ru of the surface; counted from free HCl's Cl bonded to H; its sort is unchecked against measurements", "r²SCAN": -3.85, "RPBE": -3.97, "PBEsol": -3.7}, {"member": "HBr", "note": "3d5/2 of Br, bonded to 2 Ru and Al of the surface; counted from free HBr's Br bonded to H; its sort is unchecked against measurements", "r²SCAN": -3.55, "RPBE": -3.63, "PBEsol": -3.4}, {"member": "HI", "note": "3d5/2 of I, bonded to 2 Ru of the surface; counted from free HI's I bonded to H; its sort is unchecked against measurements", "r²SCAN": -3.31, "RPBE": -3.41, "PBEsol": -3.19}], "agreement": {"margin": 0.1, "all methods": {"on_each_member's_sign": {"agree": 4, "disagree": 0}, "on_each_pair's_order": {"agree": 6, "disagree": 0}}, "RPBE against r²SCAN": {"on_each_member's_sign": {"agree": 4, "disagree": 0}, "on_each_pair's_order": {"agree": 6, "disagree": 0}, "mean_difference": -0.133, "mean_absolute_difference_as_percent_of_the_mean_size": 3.3, "mean_absolute_difference_in_changes_between_members_as_percent_of_their_mean_size": 7.5}, "PBEsol against r²SCAN": {"on_each_member's_sign": {"agree": 4, "disagree": 0}, "on_each_pair's_order": {"agree": 6, "disagree": 0}, "mean_difference": 0.127, "mean_absolute_difference_as_percent_of_the_mean_size": 3.2, "mean_absolute_difference_in_changes_between_members_as_percent_of_their_mean_size": 3.3}}}, {"quantity": "shift from the substrate's own line, of a surface atom that the species has changed, in eV", "methods_and_checks": ["Plane-wave PAW DFT in VASP 6.6.1, as the difference of total energies with and without a core hole, corrected on a surface for the hole's periodic images. Each functional takes the same structure, which r²SCAN+rVV10 in our DFT code relaxed, mostly from a learned potential's proposal. Each element's binding energies are tied to one measured line, so the functionals' agreement on their size shows little, and it's their changes between members that test them. The runs have a frozen core, and on our test molecules r²SCAN's 2p shifts of Al, Si, P and S were on average 6 to 7% larger than all-electron PySCF's, by up to 0.6 eV, and some metals' were off by as large a share or more. A small shift whose initial- and final-state parts nearly cancel can be off by a larger one. A member with unlike atoms of an element gives the sort that its note names. Unless the quantity names an element, that atom can be of another element from one member to the next, as the one that binds comes first. Outside metals each face has its own zero, its vacuum level, so a change of binding energy between faces includes that of their potentials, and spectra wouldn't show it as it stands. Members can differ in their site and coverage, and their own records have the known errors."], "members": [{"member": "HF", "note": "3d5/2 of surface Ru bonded to 6 Al and 4 Ru, and to F of the species; its sort is unchecked against measurements", "r²SCAN": -0.16, "RPBE": -0.16, "PBEsol": -0.14}, {"member": "HCl", "note": "3d5/2 of surface Ru bonded to 6 Al and 4 Ru, and to Cl of the species; its sort is unchecked against measurements", "r²SCAN": 0.0, "RPBE": -0.01, "PBEsol": 0.01}, {"member": "HBr", "note": "3d5/2 of surface Ru bonded to 6 Al and 4 Ru, and to Br of the species; its sort is unchecked against measurements", "r²SCAN": 0.03, "RPBE": 0.01, "PBEsol": 0.03}, {"member": "HI", "note": "3d5/2 of surface Ru bonded to 6 Al and 4 Ru, and to I of the species; its sort is unchecked against measurements", "r²SCAN": 0.04, "RPBE": 0.03, "PBEsol": 0.04}], "agreement": {"margin": 0.1, "all methods": {"on_each_member's_sign": {"agree": 1, "disagree": 0, "too_close_to_tell": 3}, "on_each_pair's_order": {"agree": 3, "disagree": 0, "too_close_to_tell": 3}}, "RPBE against r²SCAN": {"on_each_member's_sign": {"agree": 1, "disagree": 0, "too_close_to_tell": 3}, "on_each_pair's_order": {"agree": 3, "disagree": 0, "too_close_to_tell": 3}, "mean_difference": -0.01, "mean_absolute_difference_as_percent_of_the_mean_size": null, "mean_absolute_difference_in_changes_between_members_as_percent_of_their_mean_size": 9.5}, "PBEsol against r²SCAN": {"on_each_member's_sign": {"agree": 1, "disagree": 0, "too_close_to_tell": 3}, "on_each_pair's_order": {"agree": 3, "disagree": 0, "too_close_to_tell": 3}, "mean_difference": 0.0075, "mean_absolute_difference_as_percent_of_the_mean_size": null, "mean_absolute_difference_in_changes_between_members_as_percent_of_their_mean_size": 11.1}}}]}